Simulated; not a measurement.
{"title": "Ga(CH₃)₃(g) → Ga(CH₃)₂* + CH₃*, at two bonded surface atoms (bare Ga and bare P) on GaAs(110)", "sort": "dissociative adsorption", "process": "epitaxy on GaAs from the vapour, or its doping, pretreatment or contamination", "equation": "Ga(CH₃)₃(g) → Ga(CH₃)₂* + CH₃*", "surface": "GaAs(110): unreconstructed, and the face of cleavage rather than the usual one of growth. It is clean. The site is two bonded surface atoms (Ga and P), which are bare. In the equation, * marks a group on the surface.", "molecules": ["trimethylgallium"], "series": [{"series": "dissociative adsorption, as the site's atoms change (reaction: Ga(CH₃)₃(g) → Ga(CH₃)₂* + CH₃*; crystal: GaAs; face: (110); cover of the other sites: none; site: two bonded surface atoms)", "what_changes": "the site's atoms", "here": "at two bonded surface atoms (bare Ga and bare P)"}, {"series": "dissociative adsorption, as the reaction changes (crystal: GaAs; face: (110); cover of the other sites: none; at two bonded surface atoms (bare Ga and bare P))", "what_changes": "the reaction", "here": "Ga(CH₃)₃(g) → Ga(CH₃)₂* + CH₃*"}], "method": {"slab": "The slab has 5 atomic layers, and was built at the bulk's r²SCAN+rVV10 lattice constants. Its lowest layer is held, as is the underside's ending of H. The top's reconstruction and cover were chosen, and weren't tested against others. For this record DFT relaxed all but the 24 held atoms of the slab's 72 (Ga₃₀As₂₉PH₁₂), in a periodic cell of 11.98 by 11.30 Å at 90° (1.35 nm²) that is 27.5 Å high.", "dft": "Plane-wave PAW DFT in our DFT code, with a cutoff of 510 eV (around which the plane waves fade out), a 2×2 mesh of k-points shifted from Γ by 0.5 and 0.5 of a step, Gaussian smearing of 0.02 eV and a dipole correction. Each gas is one molecule in a box, at the same cutoff. Structures were converged on r²SCAN+rVV10's own forces, to 0.03 eV/Å unless a doubt says otherwise, by our optimiser, in which a learned potential only chooses the next point. Each energy is then a single point with a search for lower electronic states, magnetic ones included. The values in HSE06-D3(BJ), rev-vdW-DF2, RPBE and ωB97M-V are such single points on r²SCAN+rVV10's structures, and not those methods' own minima or saddles. RPBE has no dispersion term, so can put a state that dispersion binds, as it does a large adsorbed molecule, far too high.", "search": "Paths were searched with the potential PET-MAD (PET-MAD-S 1.6, learned from r²SCAN without spin), with D3(BJ) added. From 2 choices of reacting atoms it relaxed 293 poses with the bonds half made, tried to climb from 48 of them to saddles, and drove the bonds from 30 other starts, and found 15 paths, repeats included. The choices were of these sorts: Ga(CH₃)₂ goes to the Ga atom and CH₃ to the P atom; Ga(CH₃)₂ goes to the P atom and CH₃ to the Ga atom. One of the lowest paths was then tried in DFT. A lower path, or another reaction altogether, may exist. Any barrier between the gas and the path's start wasn't searched for in DFT.", "zero_point_terms": "They are harmonic, from the vibrations of 19 atoms at and around the reacting bonds, with all the others held. Each is for r²SCAN+rVV10's own states, and needn't suit a method whose value is between others.", "warnings": "The optimiser's points go through the program's interface for dynamics, which can warn of a trajectory's energy whenever the search jumps to an unrelated structure. A real change of electronic state at a given structure shows against its single point, and is then listed as a doubt."}, "known_errors": ["This sort of step missed our check against measurements. Against 3 measured activation energies of hydrides' and HCl's sticking on Si(001) and Ge(001), with zero-point terms added and the lowest of our mechanisms for each, r²SCAN+rVV10 was off by 0.33 eV on average (98% of their mean size), and too low in each. On the same structures the error was 0.26 eV (77%) in HSE06-D3(BJ), 0.21 eV (62%) in rev-vdW-DF2, 0.19 eV (57%) in RPBE. An apparent activation energy of sticking is only a rough measure of the saddle's energy from the gas.", "In 94 random steps of this kind, a second search with two to four times the tries found a path more than 0.1 eV lower, or one with no barrier, in 6, where barriers averaged 1.0 eV. Six slower ones hadn't ended, and neither search can find a mechanism that wasn't among its routes.", "On our structures, mostly of non-metals, VASP's single points repeated 133 of r²SCAN+rVV10's barriers to 0.008 eV on average (1% of their mean size), and 159 reaction energies to 0.012 eV (1%). A finer k-mesh moved such values by under 0.01 eV on average (under 1%), and by 0.17 eV at most.", "Energies are electronic ones, extrapolated to no smearing, with no zero-point, thermal or entropy terms and no spin–orbit coupling. They hold for this slab and coverage, and the slab's size wasn't varied for this case."], "doubts": ["Some of these results are doubtful; see the notes after them."], "reacting_bonds": {"site_and_mechanism": "Ga(CH₃)₂ goes to the P atom and CH₃ to the Ga atom", "bonds_to_form": ["Ga73–P2", "C74–Ga5"], "bonds_to_break": ["Ga73–C74"]}, "outcome": "No barrier was found along this path. DFT followed it downhill to the reacted state. It starts 0.42 eV below the reactants apart, with the gas's nearest atom 3.2 Å from one of the surface's. The gas can also stay whole, as the adsorbed complex, and the barrier from that is unknown.", "values": [{"quantity": "barrier from the path's start to its end", "definition": "No saddle was found, in r²SCAN+rVV10. The other methods didn't test that.", "eV": {"r²SCAN+rVV10": 0.0}}, {"quantity": "adsorption energy", "definition": "The energy of the adsorbed complex less that of the reactants apart. It's negative where the gas binds, before it reacts. Only places near the reacting sites were searched.", "eV": {"r²SCAN+rVV10": -1.09, "HSE06-D3(BJ)": -1.25, "rev-vdW-DF2": -0.88, "RPBE": 0.14, "ωB97M-V": -1.06}, "agreement": "The slab's 4 methods with dispersion agree on the sign, and span 0.37 eV, or 34% of r²SCAN+rVV10's value. RPBE, without dispersion, has the opposite sign to r²SCAN+rVV10.", "zero_point_term_to_add_eV": {"r²SCAN+rVV10": 0.04}}, {"quantity": "reaction energy", "definition": "The energy of the path's end less that of the reactants apart. It's negative where the step releases energy. The product is the minimum in which this path ends, and may not be the lowest.", "eV": {"r²SCAN+rVV10": -1.58, "HSE06-D3(BJ)": -1.8, "rev-vdW-DF2": -1.33, "RPBE": -0.26, "ωB97M-V": -1.64}, "agreement": "The slab's 4 methods with dispersion agree on the sign, and span 0.47 eV, or 30% of r²SCAN+rVV10's value. RPBE, without dispersion, has the same sign as r²SCAN+rVV10.", "zero_point_term_to_add_eV": {"r²SCAN+rVV10": 0.06}}], "states": {"about": "All of these are r²SCAN+rVV10's, unless a key names another method. An atom's number is its place in the cell, and a bonded neighbour is any atom within about 1.3 times the sum of the covalent radii, which at a saddle can be a mere contact. Energies count from the surface before the step, with any arriving gas far away. A slab's gap and edges are those of the whole thin slab at its k-points, surface states and underside included, so they aren't the material's own. Those points omit Γ, so they can overstate even the slab's gap, and serve only to compare states. Where a molecule has no bound empty level, its LUMO is a state of its box. The dipole is the whole cell's, and is positive where its positive end is on top.", "in_order": [{"state": "the surface before the step", "is": "a minimum", "bonded_neighbours_Å": {"P2": "Ga5 2.33, Ga4 2.33, Ga14 2.37", "Ga5": "P2 2.33, As17 2.41, As3 2.43"}, "bader_charges_e": {"P2": -0.81, "Ga5": 0.73}, "gap_eV": {"r²SCAN+rVV10": 1.72, "HSE06-D3(BJ)": 2.1}, "band_edges_from_the_vacuum_eV": {"r²SCAN+rVV10": {"highest_filled": -5.49, "lowest_empty": -3.77}, "HSE06-D3(BJ)": {"highest_filled": -5.66, "lowest_empty": -3.56}}, "dipole_e_Å": -0.13}, {"state": "the arriving gas", "is": "a molecule of GaC₃H₉", "lengths_Å": {"Ga73–C74": 1.96}, "bonded_neighbours_Å": {"Ga73": "C78 1.96, C74 1.96, C82 1.96", "C74": "H76 1.09, H77 1.09, H75 1.09, Ga73 1.96"}, "bader_charges_e": {"Ga73": 1.31, "C74": -0.41}, "homo_lumo_gap_eV": {"r²SCAN+rVV10": 5.45, "HSE06-D3(BJ)": 6.18}}, {"state": "the adsorbed complex", "is": "a minimum off the path, the lowest that was found with the gas whole and none of the step's bonds parted, which may lie at another site", "energy_eV": -1.09, "lengths_Å": {"Ga73–C74": 1.97, "Ga73–P2": 2.56, "H85–Ga10": 2.24}, "bonded_neighbours_Å": {"P2": "Ga5 2.35, Ga4 2.35, Ga14 2.39, Ga73 2.56", "Ga10": "As8 2.42, As7 2.43, As22 2.43", "Ga73": "C74 1.97, C82 2.01, C78 2.01, P2 2.56", "C74": "H77 1.09, H76 1.09, H75 1.09, Ga73 1.97", "H85": "C82 1.10"}, "bader_charges_e": {"P2": -0.9, "Ga10": 0.74, "Ga73": 1.28, "C74": -0.39, "H85": -0.07, "sum over the atoms from the gas": -0.11}, "gap_eV": {"r²SCAN+rVV10": 1.77, "HSE06-D3(BJ)": 2.17}, "dipole_e_Å": -0.13}, {"state": "the path's start", "is": "no minimum, but the point from which DFT's free relaxation began, as the potential's search placed it", "energy_eV": -0.42, "lengths_Å": {"Ga73–P2": 3.81, "C74–Ga5": 3.55, "Ga73–C74": 1.97}}, {"state": "the path's end", "is": "a minimum", "energy_eV": -1.58, "lengths_Å": {"Ga73–P2": 2.34, "C74–Ga5": 1.97, "Ga73–C74": 4.58}, "bonded_neighbours_Å": {"P2": "Ga73 2.34, Ga4 2.35, Ga14 2.38, Ga5 2.48", "Ga5": "C74 1.97, As3 2.47, As17 2.48, P2 2.48", "Ga73": "C78 1.96, C82 1.96, P2 2.34", "C74": "H76 1.09, H75 1.09, H77 1.09, Ga5 1.97"}, "bader_charges_e": {"P2": -0.95, "Ga5": 0.96, "Ga73": 1.18, "C74": -0.39, "sum over the atoms from the gas": -0.02}, "gap_eV": {"r²SCAN+rVV10": 1.77, "HSE06-D3(BJ)": 2.17}, "dipole_e_Å": 0.18}]}, "structures": {"about": "Positions in Å of the reacting groups and the atoms that hold them, with the vacuum along +z. The slab is periodic in its plane, so two bonded atoms may be printed a cell apart. The minima and saddles are r²SCAN+rVV10's.", "the path's start": "P2 4.02 1.23 15.40; As3 7.99 1.16 15.49; Ga4 2.05 2.35 14.84; Ga5 5.98 2.36 14.84; Ga14 4.02 -0.03 13.37; As17 6.00 4.19 13.27; Ga73 4.83 3.09 18.62; C74 6.37 4.09 17.92; H75 6.17 4.69 17.03; H76 6.63 4.80 18.71; H77 7.26 3.48 17.75; C78 3.04 3.86 18.42; H79 3.00 4.78 19.02; H80 2.83 4.17 17.39; H81 2.25 3.20 18.77; C82 5.18 1.59 19.83; H83 5.34 2.01 20.84; H84 4.34 0.90 19.90; H85 6.08 1.04 19.56", "the path's end": "P2 4.01 1.31 15.15; As3 7.98 1.14 15.49; Ga4 1.92 2.32 14.80; Ga5 6.06 2.68 15.36; Ga14 4.01 -0.08 13.21; As17 5.99 4.10 13.33; Ga73 3.90 -0.47 16.66; C74 5.82 3.68 17.04; H75 6.63 4.40 17.17; H76 4.87 4.22 17.04; H77 5.83 2.97 17.87; C78 2.20 -1.17 17.32; H79 2.35 -2.15 17.79; H80 1.80 -0.48 18.07; H81 1.43 -1.24 16.55; C82 5.61 -1.14 17.34; H83 5.94 -0.49 18.16; H84 5.50 -2.15 17.74; H85 6.41 -1.11 16.60"}, "notes_on_the_results": {"doubts": ["Off the path, the search met a minimum at -1.30 eV in r²SCAN+rVV10, in which bonds have already changed (Ga73–C82 parted). So there may be an easier way, and no value counts from it."]}, "run_times": ["relaxations with the learned potential PET-MAD and D3(BJ) (72 atoms): 61 s on 8 vCPUs (AMD EPYC).", "search for the step's paths with the learned potential PET-MAD and D3(BJ), 2 runs (85 atoms): 2,677 to 3,204 s each on 16 vCPUs (AMD EPYC, Intel Xeon).", "r²SCAN+rVV10 relaxation in our DFT code, with the learned potential PET-MAD choosing the steps, 8 runs (72 to 85 atoms): 106 to 640 s each on 16 vCPUs (AMD EPYC, Intel Xeon).", "r²SCAN+rVV10 single point in our DFT code, with a search for lower electronic states, 10 runs (72 to 85 atoms): 130 to 404 s each on 16 vCPUs (AMD EPYC, AMD EPYC 9755, Intel Xeon).", "r²SCAN+rVV10 relaxation of a molecule in our DFT code, with the learned potential PET-MAD choosing the steps (13 atoms): 19 s on 8 vCPUs (AMD EPYC).", "r²SCAN+rVV10 single point of a molecule in our DFT code, with a search for lower electronic states (13 atoms): 30 s on 8 vCPUs (AMD EPYC).", "r²SCAN+rVV10 search for saddles and their ends in our DFT code, with the learned potential PET-MAD choosing the steps, 2 runs (85 atoms): 958 to 8,660 s each on 16 vCPUs (AMD EPYC, Intel Xeon).", "search for the lowest product with the learned potential PET-MAD and D3(BJ) (85 atoms): 255 s on 16 vCPUs (Intel Xeon).", "rev-vdW-DF2 single point of a molecule in our DFT code, with a search for lower electronic states (13 atoms): 15 s on 8 vCPUs (AMD EPYC).", "RPBE single point of a molecule in our DFT code, with a search for lower electronic states (13 atoms): 14 s on 8 vCPUs (AMD EPYC).", "HSE06-D3(BJ) single point of a molecule in our DFT code, with a search for lower electronic states (13 atoms): 25 s on 8 vCPUs (AMD EPYC).", "ωB97M-V single point of a molecule in our DFT code, with a search for lower electronic states (13 atoms): 55 s on 8 vCPUs (AMD EPYC).", "rev-vdW-DF2 single point in our DFT code, with a search for lower electronic states, 3 runs (72 to 85 atoms): 122 to 168 s each on 16 vCPUs (Intel Xeon, Intel Xeon 6975P-C).", "RPBE single point in our DFT code, with a search for lower electronic states, 3 runs (72 to 85 atoms): 85 to 157 s each on 16 vCPUs (AMD EPYC, AMD EPYC 9755, Intel Xeon).", "HSE06-D3(BJ) single point in our DFT code, with a search for lower electronic states, 3 runs (72 to 85 atoms): 23 to 26 s each on one H100.", "ωB97M-V single point in our DFT code, with a search for lower electronic states, 3 runs (72 to 85 atoms): 64 to 67 s each on one H100.", "r²SCAN+rVV10 force constants by finite differences in our DFT code, 5 runs (72 to 85 atoms): 580 to 5,713 s each on 16 vCPUs (AMD EPYC, Intel Xeon).", "r²SCAN+rVV10 force constants by finite differences in our DFT code (13 atoms): 217 s on 8 vCPUs (AMD EPYC).", "rev-vdW-DF2 single points on 2 structures in our DFT code, with a search for lower electronic states (85 atoms): 602 s on 16 vCPUs (Intel Xeon).", "RPBE single points on 2 structures in our DFT code, with a search for lower electronic states (85 atoms): 217 s on 16 vCPUs (AMD EPYC).", "HSE06-D3(BJ) single points on 2 structures in our DFT code, with a search for lower electronic states (85 atoms): 49 s on one H100.", "ωB97M-V single points on 2 structures in our DFT code, with a search for lower electronic states (85 atoms): 129 s on one H100."]}